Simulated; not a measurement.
{"formula": "MoPd2Si3", "space_group": "Pmc2_1", "property": "orbital make-up of the electronic states", "method": {"name": "r²SCAN, with Löwdin's projections of the states", "program": "our DFT code", "known_error": "In our tests on 61 crystals, our DFT code and VASP agreed within 0.05 eV on a centre and 1 point on a share nine times in ten, but another choice of orbitals often changes a share by 10 to 60% of itself, and typically moves a centre by 0.1 eV, or by 0.3 for an early metal's d and 0.7 for a metal's p."}, "notes": ["Our DFT code projects the states on free atoms' orbitals, made orthogonal by Löwdin's method, and our own script averages over energy, so counts and shares are approximate.", "A shell's centre is the mean energy of the middle 80% of its filled states, over all its element's atoms, and its marks are the means around their 10% and 90% points. Its count includes its share of the bonds, so a formally empty shell has one too.", "Energies are from the Fermi level, and states are counted down to −12 eV, or −17 for Mo 4d and Si 3p. A shell may have gaps between its marks, so its centre is a mean and needn't be a level. Weight in a distant band can pull a mark far out, and the centre too.", "Densities of states are of both spins, and are converged to about 5%, except beside narrow peaks and in dips. Those at the Fermi level are averaged over about 0.1 eV, so beside a steep edge they take in its tail.", "The rest of the states lies in shells that aren't named, such as most elements' outer s, or in no orbital, as between the atoms. Most metals' empty p shells aren't projected on, so their neighbours' counts and shares take in part of that weight."], "values": {"filled_shells": {"Mo 4d": {"electrons_per_atom": 5.7, "centre_eV": -2.94, "lower_mark_eV": -6.8, "upper_mark_eV": -1.0}, "Pd 4d": {"electrons_per_atom": 9.2, "centre_eV": -4.34, "lower_mark_eV": -6.4, "upper_mark_eV": -2.4}, "Si 3p": {"electrons_per_atom": 2.7, "centre_eV": -4.12, "lower_mark_eV": -7.9, "upper_mark_eV": -1.2}}, "states_at_the_fermi_level_per_eV_per_atom": 0.27, "mean_states_per_eV_per_atom_in_ranges_from_the_fermi_level": {"−1.5 to 0 eV": 0.35, "−0.3 to 0 eV": 0.22, "0 to 0.3 eV": 0.3, "0 to 1.5 eV": 0.28}, "shares_at_the_fermi_level_percent": {"Si 3p": 33, "Mo 4d": 33, "Pd 4d": 22, "the rest": 12}, "states_at_the_fermi_level_per_eV_per_atom_of_its_element": {"Mo 4d": 0.53, "Pd 4d": 0.17, "Si 3p": 0.18}}, "structure": {"cell": {"a": 3.423, "b": 9.241, "c": 5.523}, "sites": [["Mo", "2a", 0, 0.1058, 0], ["Pd", "2a", 0, 0.2133, 0.4993], ["Pd", "2b", 0.5, 0.4652, 0.488], ["Si", "2a", 0, 0.3729, 0.1563], ["Si", "2b", 0.5, 0.0608, 0.3218], ["Si", "2b", 0.5, 0.2814, 0.8183]], "relaxed_in": "r²SCAN", "starting_structure": "a calculated one from the Alexandria database"}, "ground_state": {"method": "r²SCAN", "program": "our DFT code", "energy_above_hull_meV_per_atom": 76, "magnetic_order": "none"}, "notes_on_the_results": {"notes": ["Within 1.5 eV of the Fermi level the density of states, per eV and atom and averaged over about 0.1 eV, is highest (0.65) at −1.30 eV. Within 1.5 eV of the Fermi level it is lowest (0.20) at −0.25 eV."]}, "run_times": {"this_property": ["Our DFT code, r²SCAN single point with density of states (12 atoms, 280 k-points, 1,596-point k-mesh for the density of states): 36 s on 16 vCPUs (AMD EPYC)."]}}